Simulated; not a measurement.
{"formula": "BaZnF4", "space_group": "Cmc2_1", "property": "dielectric response", "method": {"name": "r²SCAN perturbation theory, at 0 K", "program": "dft", "known_error": "In our tests against measurements, in r²SCAN, electronic permittivities of main-group and closed-shell compounds were typically 4% too high (65 crystals), and static ones under 20 were 4% off (85, mostly measured at room temperature)."}, "notes": ["The indices and the reflectance, at normal incidence, hold well below the gap and above the vibrations, and the polarisability is by Clausius and Mossotti's relation. A single permittivity is a mean over directions, and the single index and the reflectance follow from the mean electronic permittivity. The principal indices are listed lowest first, and the birefringence is their spread.", "Tensors have x along a and y in the plane of a and b, and a Born tensor is that of the atom at its site's listed position, with a row for each direction of the field. An element's sites are numbered in the structure's order.", "The listed frequencies are harmonic, at Γ and transverse, with each degenerate set given once. Stability away from Γ wasn't calculated.", "The static permittivity is for a cell that keeps its shape, so it leaves out any part from a piezoelectric strain.", "The remaining notes are on the crystal's structure and ground state.", "The gap of a halide in r²SCAN is typically 25 to 35% too narrow, by our tests."], "values": {"static_permittivity": 12.1, "electronic_permittivity": 2.41, "ionic_permittivity": 9.7, "refractive_index": 1.55, "principal_refractive_indices": [1.534, 1.555, 1.566], "birefringence": 0.032, "reflectance_below_the_gap": 0.047, "electronic_polarisability_Å3_per_formula_unit": 6.78, "static_permittivity_tensor": [[10.3, 0, 0], [0, 16.3, 0], [0, 0, 9.71]], "electronic_permittivity_tensor": [[2.45, 0, 0], [0, 2.35, 0], [0, 0, 2.42]], "born_charges_e": [{"site": "Ba", "mean": 2.65, "tensor": [[2.85, 0, 0], [0, 2.46, 0.21], [0, 0.18, 2.63]]}, {"site": "Zn", "mean": 2.26, "tensor": [[2.26, 0, 0], [0, 2.19, -0.04], [0, -0.03, 2.32]]}, {"site": "F1", "mean": -1.23, "tensor": [[-1.68, 0, 0], [0, -0.9, -0.09], [0, -0.09, -1.1]]}, {"site": "F2", "mean": -1.24, "tensor": [[-1.15, 0, 0], [0, -1.37, -0.09], [0, -0.12, -1.2]]}, {"site": "F3", "mean": -1.23, "tensor": [[-1.25, 0, 0], [0, -1.06, -0.09], [0, -0.08, -1.38]]}, {"site": "F4", "mean": -1.2, "tensor": [[-1.03, 0, 0], [0, -1.32, -0.28], [0, -0.28, -1.26]]}], "infrared_active_frequencies_cm-1": [53, 71, 87, 93, 112, 136, 144, 161, 167, 169, 180, 183, 192, 198, 224, 241, 242, 254, 278, 293, 310, 339, 367, 408, 428, 442, 485], "permittivity_that_each_adds": [3.2, 0.48, 0.52, 0.16, 0.01, 0.55, 0.18, 0.4, 0.0, 1.66, 0.14, 0.01, 0.14, 0.81, 0.43, 0.15, 0.05, 0.08, 0.29, 0.04, 0.09, 0.06, 0.1, 0.06, 0.05, 0.04, 0.02], "other_optical_frequencies_cm-1": [77, 114, 183, 203, 245, 324], "highest_polar_longitudinal_frequency_cm-1": 499}, "measured": ["Measured: refractive index 1.5155 (single crystal, middle principal value, along polar a axis (A21am setting)).", "Measured: refractive index 1.4967 (at 589 nm, least principal value)."], "structure": {"cell": {"a": 4.212, "b": 14.497, "c": 5.823}, "sites": [["Ba", "4a", 0, 0.1463, 0], ["Zn", "4a", 0, 0.4122, 0.0375], ["F", "4a", 0, 0.0777, 0.5483], ["F", "4a", 0, 0.3012, 0.2394], ["F", "4a", 0, 0.3312, 0.767], ["F", "4a", 0, 0.4718, 0.3615]], "relaxed_in": "r²SCAN", "starting_structure": "a measured one from the Crystallography Open Database"}, "ground_state": {"method": "r²SCAN", "program": "dft", "energy_above_hull_meV_per_atom": 2, "magnetic_order": "none"}, "notes_on_the_results": {"notes": ["Of the 9.70 that the ions add to the mean permittivity, 3.20 comes from the vibration at 53 cm⁻¹ (kinetic energy 60% Ba and 30% F), 1.66 from that at 169 cm⁻¹ (77% F and 21% Zn) and 0.81 from that at 198 cm⁻¹ (88% F and 11% Ba). The polar vibrations' mean frequency, weighted by what each adds and taken over inverse squares, is 81 cm⁻¹.", "The lowest optical vibration's kinetic energy is 60% Ba and 30% F, and the highest one's 97% F."]}, "run_times": {"this_property": ["r²SCAN DFPT Γ-point phonons, permittivity and Born charges with their ground state (12 atoms, 48 k-points, 48-point k-mesh for the density and further k-points of its own for the field's response): 24 s on 16 vCPUs (AMD EPYC)."]}}